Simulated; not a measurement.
{"formula": "La4GeSb2Te", "space_group": "P2/m", "property": "electric field gradients and quadrupole couplings", "method": {"name": "r²SCAN+rVV10", "program": "dft", "known_error": "In our tests on 74 crystals, 83 quadrupole couplings of various elements lay typically 10% from the measured ones, and within 25% four times in five, though small ones can be far off."}, "notes": ["The gradients are for atoms at rest. Vzz is the tensor's principal value of largest size. A coupling is the size of eQVzz/h, for the isotope's tabulated quadrupole moment Q (Stone, IAEA, INDC(NDS)-0833, 2021). A site's number counts its element's sites in the structure's order.", "Spin–orbit coupling is left out, which can move the gradients at and beside Sb and Te. In our tests it moved some heavy elements' by next to nothing, and Bi's in Bi₂Se₃ by over half."], "caution": "Some of these results are doubtful; see the notes after them.", "values": {"sites": {"La1": {"Vzz_1e21_V_per_m2": -4.13, "asymmetry": 0.04, "isotope": "139La", "quadrupole_coupling_size_MHz": 20.6, "highest_NQR_line_MHz": 4.41}, "La2": {"Vzz_1e21_V_per_m2": 2.97, "asymmetry": 0.05, "isotope": "139La", "quadrupole_coupling_size_MHz": 14.8, "highest_NQR_line_MHz": 3.17}, "Ge": {"Vzz_1e21_V_per_m2": -1.13, "asymmetry": 0.02, "isotope": "73Ge", "quadrupole_coupling_size_MHz": 5.38, "highest_NQR_line_MHz": 0.896}, "Sb1": {"Vzz_1e21_V_per_m2": 1.76, "asymmetry": 0.99, "isotope": "121Sb", "quadrupole_coupling_size_MHz": 23.1, "highest_NQR_line_MHz": 6.12}, "Sb2": {"Vzz_1e21_V_per_m2": 1.92, "asymmetry": 0.57, "Vzz_axis": "at 72° to its shortest bond (to La)", "isotope": "121Sb", "quadrupole_coupling_size_MHz": 25.2, "highest_NQR_line_MHz": 7.16}, "Te": {"Vzz_1e21_V_per_m2": -2.96, "asymmetry": 0.52}}}, "structure": {"cell": {"a": 7.888, "b": 4.554, "c": 7.915, "beta": 109.27}, "sites": [["La", "2m", 0.2482, 0, 0.7627], ["La", "2n", 0.2415, 0.5, 0.2377], ["Ge", "1a", 0, 0, 0], ["Sb", "1e", 0.5, 0.5, 0], ["Sb", "1g", 0.5, 0, 0.5], ["Te", "1f", 0, 0.5, 0.5]], "relaxed_in": "r²SCAN+rVV10", "starting_structure": "a calculated one from the Alexandria database"}, "ground_state": {"method": "r²SCAN+rVV10", "program": "dft", "energy_above_hull_meV_per_atom": 25, "magnetic_order": "none"}, "notes_on_the_results": {"notes": ["By Löwdin's projections, Sb1's p orbital along the axis of Vzz holds 1.30 electrons, and the two across it 1.30 each on average; Sb2's p orbital along the axis of Vzz holds 1.30 electrons, and the two across it 1.29 each on average. These counts move charge from anions to cations, so they compare only between sites with like neighbours, and to about 0.03 electron. In our tests an imbalance of under 0.2 electron followed the gradient poorly.", "At La1, La2, Ge and Te, a coarser mesh of k-points may change the gradient by up to a quarter, or by 0.04 × 10²¹ V/m² where it is small.", "Where the asymmetry is near 1, Vzz's sign and axis say little."]}, "run_times": {"this_property": ["r²SCAN+rVV10 single point with electric field gradients, 2 runs (8 atoms): 25 s (686 k-points) and 49 s (1,458 k-points) on 16 vCPUs (AMD EPYC).", "r²SCAN+rVV10 single point (8 atoms, 336 k-points): 20 s on 16 vCPUs (AMD EPYC).", "Together these used 25 vCPU-minutes."]}}